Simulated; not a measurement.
{"formula": "CsTlInCl3", "space_group": "C2/m", "property": "spin–orbit splittings at the band edges", "method": {"name": "r²SCAN with spin–orbit coupling", "program": "dft", "known_error": "In our tests on 11 semiconductors with no atom heavier than tellurium, r²SCAN's split-off energies were typically 5% under the measured ones (in Carrier and Wei, arXiv:cond-mat/0403409), while its gaps are usually too narrow, and its spin splittings have had only one test against measurement (Sakano et al., arXiv:1205.3005)."}, "notes": ["The bands, and so the gap, were made self-consistent with spin–orbit coupling, with no atom moved.", "The crystal has an inversion, which with time reversal keeps every level twofold, so no band's spins are split.", "Coordinates of k are in the reciprocal axes of the conventional cell.", "The remaining notes are on the crystal's structure and ground state.", "Without spin–orbit coupling, the gap in r²SCAN+rVV10 of a halide of Tl or Pb is typically about 10% too narrow."], "structure": {"cell": {"a": 19.189, "b": 4.322, "c": 10.32, "beta": 110.13}, "sites": [["Cs", "4i", 0.1597, 0, 0.0726], ["Tl", "4i", 0.1509, 0, 0.537], ["In", "4i", 0.4939, 0, 0.6617], ["Cl", "4i", 0.0088, 0, 0.1742], ["Cl", "4i", 0.3121, 0, 0.6543], ["Cl", "4i", 0.3522, 0, 0.2105]], "relaxed_in": "r²SCAN+rVV10", "starting_structure": "a calculated one from the Alexandria database"}, "values": {"r²SCAN_gap_without_the_coupling_eV": 1.8, "r²SCAN_gap_with_the_coupling_eV": 1.72, "valence_top_at": "near k = (1, 0.22, 0)", "conduction_bottom_at": "near k = (0, 0.44, 0)", "valence_spin_splitting_meV": 0, "valence_spin_splitting_coefficient_α_eV_Å": 0, "conduction_spin_splitting_meV": 0, "conduction_spin_splitting_coefficient_α_eV_Å": 0}, "ground_state": {"method": "r²SCAN+rVV10", "program": "dft", "energy_above_hull_meV_per_atom": 82, "magnetic_order": "none"}, "notes_on_the_results": {"notes": ["Without the coupling, neither edge is a threefold level that lies clear of the other bands, so no split-off energy is given."]}, "run_times": {"this_property": ["r²SCAN single point, 2 runs (12 atoms): 7 s (24 k-points) and 24 s (108 k-points) on 4 vCPUs (Intel Xeon).", "r²SCAN single point with band energies (12 atoms, 24 k-points, bands at 67 k-points): 13 s on 16 vCPUs (Intel Xeon).", "r²SCAN single point with band energies, 2 runs (12 atoms, 24 k-points): 19 s (bands at 34 k-points) and 23 s (bands at 37 k-points) on 4 vCPUs (Intel Xeon).", "r²SCAN+SOC single point with band energies (12 atoms, 24 k-points, with a search for the band edges over many further k-points): 21 s on 16 vCPUs (Intel Xeon).", "Together these used 14 vCPU-minutes."]}}